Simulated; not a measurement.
{"formula": "CdInPSe", "space_group": "R3m", "property": "barrier to an atom's migration", "of": {"atom": "Se", "mechanism": "interstitial", "path": "the easiest"}, "method": {"name": "HSE06 in a supercell, on paths from nudged elastic bands in the learned potential PET-MAD", "program": "The DFT code, with UPET 0.3.1 and ASE 3.30 for the paths", "known_error": "In our tests on 21 barriers of charged defects in insulators, nearly all of them vacancies, HSE06 missed the measured one by 0.16 eV on average and was too low in 17, where r²SCAN missed by 0.13 eV; none of those defects was neutral."}, "notes": ["The barrier is the least energy, above the lowest form of one isolated interstitial, at which the hops that were found join into an endless path. The energy to make the interstitial, its binding to other defects, and zero-point motion are left out.", "The supercell has 64 atoms and repeats every 12.0 Å, with the crystal's lattice held. The supercell is neutral, but its interstitial may pass charge to the crystal's bands, and a real one may be charged. The lattice is r²SCAN+rVV10's, and HSE06's own could give another barrier. Nothing is added to HSE06 for the dispersion forces that the ground state's method has.", "The potential's own figures, the hops' lengths and the size corrections come from structures that the learned potential PET-MAD relaxed and DFT didn't. The potential was trained on r²SCAN.", "Each energy has its own size correction, for the strain between the defect and its periodic copies, which the potential finds in a cell of 256 atoms.", "HSE06 samples the supercell's whole zone with a mesh of 4 k-points.", "For such a defect a potential can be much farther from DFT than for a simple ion in a salt.", "The search follows a limited number of forms and hops, and can miss a lower path.", "Fixed settings of the search for hops, unless a run says otherwise: BFGS relaxes the defect's forms to 0.015 eV/Å or for 150 steps, whichever comes first. Each hop is first relaxed halfway along, in up to 5 of the roomiest ways past the atoms in between. Only hops that may bear on a barrier, and a few more, get a band, by one of those ways. Another way gets one only if its middle lies below that band's top, so a lower way can be missed. A band starts with 5 to 9 images between its ends, and has springs of 1 eV/Å² and the improved tangent. FIRE moves it to 0.3 eV/Å or for 25 steps, and then, with its top image climbing and looser limits for the others, to 0.04 eV/Å or for 80 steps. A band that passes a resting place is split there. A top image that hasn't settled is then moved on its own, by BFGS. A hop is given up if its ends relax to other places, if over 0.12 eV/Å is left on its top image, or if an atom jumps over 2.2 Å between images. In a larger cell BFGS relaxes each form and saddle to 0.01 eV/Å or for 110 steps, with a saddle kept from moving along its unstable mode, or along its band if none is found. It counts as lost there if its fastest atom's distance to one of its 4 nearest neighbours changes by over 0.3 Å. Any band still running 120 minutes into the search is stopped, and so is any relaxation at 180 minutes.", "Fixed settings of the denser bands in PET-MAD: up to 12 hops that still have no saddle, and may decide the easiest path or the barrier that was asked for, get such bands from two starts, and keep the lower. Those have 7 to 35 images between their ends, whatever number the run has set, and springs of 5 eV/Å². FIRE moves them whole for up to 250 steps, and only then do their top images climb, by BFGS. They are given up 220 minutes into the search, and in this potential the search's other two limits on time are 180 minutes longer than usual.", "Fixed settings of DFT's correction of a hop: it takes up to 10 quasi-Newton steps, which start from the potential's force constants and move no atom over 0.2 Å. They end once the next is predicted to change the energy by under 0.02 eV, or 0.06 after the last that is allowed, and that change is added. A saddle whose first forces reach 0.15 eV/Å (rms) is also tested by a step off it, if any step is left. HSE06 takes its own such steps after the semilocal functional's, from that one's geometry and force constants wherever it has settled the cell."], "caution": "The crystal's structure or ground state is in some doubt; see the notes after the results.", "values": {"barrier_eV": 0.74, "path_crosses_the_crystal": "in all three directions", "hops_calculated_in_DFT": [{"between": "form A and form B", "length_Å": 0.98, "saddle_above_the_lowest_form_eV": 0.63}, {"between": "form A and form D", "atoms_move_by_Å": [1.57, 1.31], "saddle_above_the_lowest_form_eV": 0.71}, {"between": "form C and form D", "atoms_move_by_Å": [1.36, 1.25], "saddle_above_the_lowest_form_eV": 0.74}], "neighbours_of_the_atom_that_moves_farthest": {"at_the_limiting_saddle": "1 In at 2.46 Å and 1 P at 2.47 Å", "nearest_other_atom_there": "Se at 2.63 Å", "nearest_In_there_had_they_not_moved": "1.85 Å"}, "size_correction_in_the_barrier_eV": 0.02, "by_the_learned_potential_alone": {"barrier_eV": 0.75, "energies_along_the_limiting_hop_without_size_correction_eV": [0.19, 0.29, 0.57, 0.73, 0.65, 0.53, 0.52], "limiting_hop_bows_by_Å": 0.0}}, "structure": {"cell": {"a": 4.211, "c": 20.953}, "sites": [["Cd", "3a", 0, 0, 0], ["In", "3a", 0, 0, 0.4903], ["P", "3a", 0, 0, 0.1207], ["Se", "3a", 0, 0, 0.6165]], "relaxed_in": "r²SCAN+rVV10", "starting_structure": "a calculated one, made by putting other elements into a structure from the Materials Project or the Crystallography Open Database and relaxing it with the learned potential PET-OMat"}, "ground_state": {"method": "r²SCAN+rVV10", "program": "dft", "energy_above_hull_meV_per_atom": 18, "magnetic_order": "none"}, "notes_on_the_results": {"notes": ["As the potential relaxes it, without DFT, the interstitial can rest in several forms. Form A is at (0.29, 0.15, 0.06), with 1 P at 2.26 Å and 1 Cd at 2.54 Å. Form B, which is 0.17 eV higher, is at (0.37, 0.03, 0.10), with 1 P at 2.26 Å and 1 In at 2.52 Å. Form C, which is 0.16 eV higher, is at (0.09, 0.18, 0.19), with 1 P at 2.26 Å and 1 In at 2.49 Å. Form D, which is 0.54 eV higher, is a pair of Se atoms 2.40 Å apart, in place of one on a site of Se.", "For the lowest interstitial and 1 of the other saddles, DFT's energy is that of a structure which the potential relaxed and DFT didn't, since DFT's forces on it were already small. The path also needs 1 other kind of hop, with a lower saddle, which this calculation left to the potential.", "For comparison, r²SCAN+rVV10 by the DFT code puts the limiting saddle 0.71 eV above the same form of the interstitial, with the same correction for the cell's size, where HSE06 has 0.74. r²SCAN+rVV10's forces were already small for the interstitial and the saddle, which it left as the potential had relaxed them.", "The interstitial and the saddle were both started with a spin, and ended with none.", "On the interstitial as the potential had relaxed it, HSE06 found forces of 0.04 eV/Å (rms), for which the change from relaxing, under 0.02 eV, was only estimated. On the saddle as the potential had relaxed it, HSE06 found forces of 0.05 eV/Å (rms), and took 1 step, which moved atoms by up to 0.11 Å.", "Of 29 candidate hops, the potential has a finished band for 25. The search dropped 3 of the 29 beforehand, for lying over about 5 eV halfway or for sliding to another resting place. With no correction for the cell's size, it has the limiting hop's top at 0.73 eV. The lowest hops that this calculation left to the potential are one from form A to form A, of 1.84 Å along a, with its top at 0.10 eV; one from form C to form B, of 2.24 Å, at 0.45 eV; one from form C to form C, of 1.14 Å in the ab plane, at 0.78 eV. Those with no finished band include one from form B to form B, of 1.25 Å along a, whose roughly relaxed middle lies at 1.07 eV.", "In the supercell the potential has 0.73 eV for the saddle that limits its own easiest path, and on the same structures, with no atom moved, a second potential, PET-OMat, has 0.64 eV.", "The remaining notes are on the crystal's structure and ground state.", "At its size, the gap in r²SCAN+rVV10 is typically 20 to 40% too narrow, by our tests, and can be under half the real one."]}, "run_times": {"this_property": ["HSE06 single point (4 atoms, 108 k-points): 15 s on 16 vCPUs (AMD EPYC).", "HSE06 single point, 6 runs (65 atoms, 4 k-points, spin-polarised): 1.9 to 4.3 min each on 32 vCPUs, summing to 19 min.", "r²SCAN+rVV10 single point (4 atoms, 108 k-points): 7 s on 4 vCPUs (Intel Xeon 6975P-C).", "r²SCAN+rVV10 single point, 4 runs (65 atoms, 4 k-points, spin-polarised): 32 to 87 s each on 16 vCPUs, summing to 3.4 min.", "The learned potential PET-MAD, relaxations and nudged elastic bands for an interstitial's hops, then single points of the smaller cell in PET-OMat (65 atoms, at least 25 paths, minima and saddles relaxed again with 257 atoms): 3.2 h on 16 vCPUs (AMD EPYC).", "The learned potential PET-MAD, finite-difference Hessian to precondition DFT's steps, 4 runs (65 atoms): 40 to 42 s each on 4 vCPUs (Intel Xeon), summing to 2.7 min.", "Together these used 63 vCPU-hours."]}}